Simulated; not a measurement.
{"formula": "MgTiAu6", "space_group": "C2/m", "property": "plasma frequency and Fermi velocity", "method": {"name": "r²SCAN", "program": "The DFT code and BoltzTraP2 26.3.1", "known_error": "In our tests on 28 metals, its plasma frequencies missed the measured ones by 13% in the median and were mostly too high, most of all in the magnets Fe and FeSn, at 1.7 and 2.6 times the measured."}, "notes": ["BoltzTraP2 interpolated the bands from 2942 irreducible k-points. The sums over the Fermi surface are at 300 K, without spin–orbit coupling, averaged over magnetic domains. The plasma frequency is Drude's, unscreened. All electrons are taken to have one mean free path λ, which isn't calculated. Correlations that make electrons heavier are left out.", "These are the figures of the magnetic order that is given, and can change much with that order."], "caution": "The crystal's structure or ground state is in some doubt; see the notes after the results.", "values": {"plasma_frequency_eV": 3.03, "rms_fermi_velocity_1e5_m_per_s": 3.81, "resistivity_times_mean_free_path_1e-16_ohm_m2": 22.9, "lowest_plasma_frequency_eV": 2.49, "highest_plasma_frequency_eV": 3.28, "resistivity_times_mean_free_path_along_best_axis_1e-16_ohm_m2": 19.4, "resistivity_times_mean_free_path_along_worst_axis_1e-16_ohm_m2": 31.3}, "structure": {"cell": {"a": 9.068, "b": 4.108, "c": 8.23, "beta": 116.85}, "sites": [["Mg", "2a", 0, 0, 0], ["Ti", "2c", 0, 0, 0.5], ["Au", "4i", 0.2494, 0, 0.8712], ["Au", "4i", 0.251, 0, 0.3795], ["Au", "4i", 0.4969, 0, 0.2526]], "relaxed_in": "r²SCAN", "starting_structure": "a calculated one from the Alexandria database"}, "ground_state": {"method": "r²SCAN", "program": "dft", "energy_above_hull_meV_per_atom": 33, "magnetic_order": "antiferromagnetic", "kind_of_order_is_decided_in_this_method": false}, "notes_on_the_results": {"notes": ["The plasma frequency is 3.28 eV along b, 3.25 at 15° from a and 2.49 at 15° from the normal to the ab plane, with a root mean square of 3.03. On their own k-mesh, these sums have 0.41 states per eV and atom at the Fermi level.", "The resistivity times λ is 19.4 × 10⁻¹⁶ Ω m² along b, 21.1 at 14° from a and 31.3 at 14° from the normal to the ab plane, with a harmonic mean of 22.9.", "The remaining notes are on the crystal's structure and ground state.", "The magnetic order is undecided, since the lowest states are too close to rank with confidence. Only some starts reach its moments, and DFT often gives such a metal moments that the real one lacks, so this one's may not be real.", "Spin–orbit coupling takes the ground state's largest spin moment from 0.45 to 0.25 μB."]}, "run_times": {"this_property": ["r²SCAN single point with band energies, 17 runs (16 atoms, 360 k-points, spin-polarised): from 85 s (bands at 205 k-points) to 2.3 min (bands at 320 k-points) on 16 vCPUs (AMD EPYC), summing to 31 min.", "BoltzTraP2, band interpolation and Boltzmann transport, 4 runs (16 atoms, 14 bands): from 3 s (146 irreducible k-points) to 44 s (2,942 irreducible k-points) on 4 vCPUs (AMD EPYC), summing to 58 s.", "Together these used 8.2 vCPU-hours."]}}